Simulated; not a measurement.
{"material": "TaNi₃ on diamond(001)", "family": "contacts to diamond", "design": {"semiconductor": "diamond", "face": "(001)", "contact": "TaNi3", "termination": null}, "name": "TaNi₃ on diamond(001)", "semiconductor": "diamond", "semiconductor_face": "(001)", "contact": "TaNi3", "contact_structure": "relaxed from COD 1522612", "contact_space_group": "I4/mmm", "spin": "none, so any magnetic order is left out", "terminating_element": null, "segregated_element": null, "method": "Periodic cells of alternating semiconductor and contact, each with two interfaces and its own orientation of the contact, which takes the strain. The learned potential PET-MAD chose each cell's endings and arrangement. Our DFT code then relaxed all but the semiconductor's middle in r²SCAN (PAW, 480 eV). A barrier joins r²SCAN's Fermi level to the bulk's HSE06 band edges through the electrostatic potential in that middle, with spin–orbit coupling in the valence edge. It and the interface energy are means of the cell's two interfaces. The interface energy is against the bulk semiconductor and the strained contact, whose strain energy is the learned potential's, at the chemical potentials given, which are in the middle of any range that is left free, and against the pure element for any added atoms. That with no reservoir has each cell at the potentials that favour it least, of those that the two crystals allow. A relaxation has settled once its forces are under 0.12 eV/Å and the next step promises under 0.03 eV, or once they are under 0.35 eV/Å and two steps have gained under 0.03 eV.", "check_against_measurements": {"summary": "This method failed its comparison with measurements on such contacts. Against published hole barriers of 38 contacts on bare or terminated diamond, it was 0.62 eV off (root mean square), and 0.31 eV too high on average. The difference between two contacts or terminations was 0.66 eV off, which ties with the 0.67 eV of predicting none. Compounds and interface energies are unchecked. That comparison came before terminated faces were made to keep their order, and a rerun of most of those cases was no better. The calculated gap is 5.30 eV, against a measured 5.47 (as quoted by Baumann and Nemanich, Journal of Applied Physics 83, 2072, 1998). So these values are this method's, and aren't known to be a real contact's.", "properties": {}}, "notes": ["with one cell, the barrier is that of the arrangement found, and another search could give a different one", "every interface is clean and at 0 K; the search lets the outer 3 to 4 Å of each crystal mix, which for a reactive metal can take up most or all of the contact, as that may be only 11 Å thick", "the search is short and can miss the lowest arrangement, and the barriers have no image lowering or band bending", "the k-mesh is shifted to leave out the zone's centre, so states at a band's very edge aren't sampled; a negative barrier means that the Fermi level lies in the band, and its size is rough", "VASP supplied the band edges' small steps from the k-mesh to the true extrema, and the spin–orbit shift"], "electron_barrier_eV": 4.65, "hole_barrier_eV": 0.64, "hse06_band_gap_eV": 5.3, "interface_energy_J_per_m2": 3.51, "interface_energy_with_no_reservoir_J_per_m2": 3.8, "values_are": "means over the cells", "cells_without_a_result": 0, "barrier_standard_error_eV": 0.14, "barrier_standard_error_is": "from the 0.14 eV by which such a contact's cells usually scatter", "chemical_potentials_against_the_elements_eV": {"C": 0.0, "Ta": -0.68, "Ni": -0.23}, "cells": [{"contact_face": "(001)", "contact_strains_percent": [-1.1, -1.1], "area_angstrom2": 25.4, "formula": "C80Ni22Ta6", "electron_barrier_eV": 4.65, "hole_barrier_eV": 0.64, "interface_energy_J_per_m2": 3.51, "k_mesh": [6, 6, 1], "largest_force_eV_per_angstrom": 0.262, "relaxation_settled": true, "thickest_mixed_layer_angstrom": 0.0, "contact_atoms": 28, "contact_atoms_over_3.6_angstrom_from_the_semiconductors": 16, "structure_from_the_learned_potential": {"lattice_angstrom": [[5.035, 0.0, 0.0], [0.0, 5.035, 0.0], [-2.526, 1.248, 31.085]], "species": ["Ta", "Ta", "Ni", "Ni", "Ni", "Ni", "Ni", "Ni", "C", "C", "C", "C", "C", "C", "C", "C", "C", "C", "C", "C", "C", "C", "C", "C", "C", "C", "C", "C", "C", "C", "C", "C", "C", "C", "C", "C", "C", "C", "C", "C", "C", "C", "C", "C", "C", "C", "C", "C", "C", "C", "C", "C", "C", "C", "C", "C", "C", "C", "C", "C", "C", "C", "C", "C", "C", "C", "C", "C", "C", "C", "C", "C", "C", "C", "C", "C", "C", "C", "C", "C", "C", "C", "C", "C", "C", "C", "C", "C", "Ni", "Ni", "Ni", "Ni", "Ni", "Ni", "Ta", "Ta", "Ni", "Ni", "Ni", "Ni", "Ni", "Ni", "Ta", "Ta", "Ni", "Ni", "Ni", "Ni"], "cartesian_positions_angstrom": [[5.04, 5.039, -11.378], [2.522, 2.521, -11.378], [2.524, 5.04, -11.303], [5.041, 2.522, -11.303], [3.78, 1.263, -9.439], [1.265, 1.263, -9.439], [1.262, 3.779, -9.439], [3.783, 3.782, -9.439], [3.79, 2.524, -7.978], [1.276, 0.004, -7.979], [1.262, 2.522, -7.979], [3.772, 0.007, -7.979], [5.042, 5.03, -7.138], [2.526, 2.521, -7.128], [5.044, 2.522, -7.135], [2.524, 5.044, -7.127], [2.515, 3.779, -6.224], [2.523, 1.263, -6.223], [5.03, 3.78, -6.219], [5.042, 1.256, -6.224], [1.253, 3.774, -5.339], [3.773, 3.777, -5.333], [3.781, 1.264, -5.337], [1.268, 1.26, -5.334], [1.256, 2.514, -4.449], [1.264, 5.037, -4.45], [3.776, 5.036, -4.445], [3.777, 2.522, -4.444], [2.518, 2.518, -3.561], [2.518, 0.0, -3.561], [0.0, 2.518, -3.561], [0.0, 0.0, -3.561], [2.518, 3.777, -2.67], [2.518, 1.259, -2.67], [0.0, 3.777, -2.67], [0.0, 1.259, -2.67], [3.777, 1.259, -1.78], [3.777, 3.777, -1.78], [1.259, 1.259, -1.78], [1.259, 3.777, -1.78], [3.777, 2.518, -0.89], [3.777, 5.036, -0.89], [1.259, 2.518, -0.89], [1.259, 5.036, -0.89], [0.0, 0.0, 0.0], [0.0, 2.518, 0.0], [2.518, 0.0, 0.0], [2.518, 2.518, 0.0], [0.0, 1.259, 0.89], [0.0, 3.777, 0.89], [2.518, 1.259, 0.89], [2.518, 3.777, 0.89], [1.259, 3.777, 1.78], [1.259, 1.259, 1.78], [3.777, 3.777, 1.78], [3.777, 1.259, 1.78], [1.259, 0.0, 2.67], [1.259, 2.518, 2.67], [3.777, 0.0, 2.67], [3.777, 2.518, 2.67], [2.518, 2.518, 3.561], [2.518, 0.0, 3.561], [5.036, 2.518, 3.561], [5.036, 0.0, 3.561], [-0.002, 1.26, 4.451], [2.516, 1.259, 4.45], [2.515, 3.777, 4.447], [-0.002, 3.776, 4.448], [1.256, 3.779, 5.338], [1.258, 1.262, 5.344], [3.774, 1.263, 5.343], [3.776, 3.777, 5.339], [3.78, -0.002, 6.229], [1.258, 2.524, 6.228], [1.26, -0.002, 6.228], [3.774, 2.522, 6.229], [2.521, 0.003, 7.119], [2.515, 2.517, 7.118], [5.038, 0.002, 7.118], [-0.002, 2.517, 7.116], [5.034, 1.261, 8.025], [2.518, 3.779, 8.021], [-0.0, 3.778, 8.027], [2.514, 1.262, 8.033], [3.763, 3.78, 8.873], [3.787, 1.261, 8.877], [1.242, 1.266, 8.878], [1.271, 3.784, 8.872], [3.773, 2.521, 10.337], [1.255, 0.004, 10.337], [3.773, 0.001, 10.338], [1.256, 2.522, 10.338], [5.032, 1.258, 12.198], [2.514, 3.776, 12.199], [2.514, 1.257, 12.278], [5.031, 3.774, 12.279], [3.773, -0.003, 14.113], [1.255, 2.514, 14.113], [1.255, -0.003, 14.113], [3.772, 2.514, 14.113], [2.515, 1.255, 15.99], [5.033, 3.773, 15.99], [2.515, 3.772, 15.993], [5.032, 1.254, 15.993], [3.773, 2.511, 17.872], [1.255, -0.007, 17.872], [1.255, 2.511, 17.872], [3.773, -0.006, 17.872]]}, "structure_relaxed_in_r2scan": {"lattice_angstrom": [[5.035, 0.0, 0.0], [0.0, 5.035, 0.0], [-2.513, 1.253, 31.116]], "species": ["Ta", "Ta", "Ni", "Ni", "Ni", "Ni", "Ni", "Ni", "C", "C", "C", "C", "C", "C", "C", "C", "C", "C", "C", "C", "C", "C", "C", "C", "C", "C", "C", "C", "C", "C", "C", "C", "C", "C", "C", "C", "C", "C", "C", "C", "C", "C", "C", "C", "C", "C", "C", "C", "C", "C", "C", "C", "C", "C", "C", "C", "C", "C", "C", "C", "C", "C", "C", "C", "C", "C", "C", "C", "C", "C", "C", "C", "C", "C", "C", "C", "C", "C", "C", "C", "C", "C", "C", "C", "C", "C", "C", "C", "Ni", "Ni", "Ni", "Ni", "Ni", "Ni", "Ta", "Ta", "Ni", "Ni", "Ni", "Ni", "Ni", "Ni", "Ta", "Ta", "Ni", "Ni", "Ni", "Ni"], "cartesian_positions_angstrom": [[5.026, 5.048, -11.38], [2.508, 2.53, -11.38], [2.508, 5.048, -11.334], [5.026, 2.531, -11.334], [3.767, 1.272, -9.459], [1.249, 1.272, -9.459], [1.249, 3.789, -9.459], [3.767, 3.789, -9.46], [3.776, 2.531, -7.979], [1.256, 0.013, -7.979], [1.24, 2.53, -7.978], [3.76, 0.013, -7.979], [5.025, 5.049, -7.136], [2.508, 2.515, -7.138], [5.025, 2.525, -7.136], [2.507, 5.036, -7.141], [2.514, 3.774, -6.226], [2.514, 1.258, -6.224], [5.032, 3.789, -6.226], [5.031, 1.268, -6.217], [1.255, 3.78, -5.342], [3.773, 3.779, -5.344], [3.77, 1.264, -5.335], [1.258, 1.261, -5.336], [1.259, 2.523, -4.449], [1.259, 5.036, -4.447], [3.777, 5.036, -4.449], [3.777, 2.525, -4.448], [2.518, 2.518, -3.561], [2.518, 0.0, -3.561], [0.0, 2.518, -3.561], [0.0, 0.0, -3.561], [2.518, 3.777, -2.67], [2.518, 1.259, -2.67], [0.0, 3.777, -2.67], [0.0, 1.259, -2.67], [3.777, 1.259, -1.78], [3.777, 3.777, -1.78], [1.259, 1.259, -1.78], [1.259, 3.777, -1.78], [3.777, 2.518, -0.89], [3.777, 5.036, -0.89], [1.259, 2.518, -0.89], [1.259, 5.036, -0.89], [0.0, 0.0, 0.0], [0.0, 2.518, 0.0], [2.518, 0.0, 0.0], [2.518, 2.518, 0.0], [0.0, 1.259, 0.89], [0.0, 3.777, 0.89], [2.518, 1.259, 0.89], [2.518, 3.777, 0.89], [1.259, 3.777, 1.78], [1.259, 1.259, 1.78], [3.777, 3.777, 1.78], [3.777, 1.259, 1.78], [1.259, 0.0, 2.67], [1.259, 2.518, 2.67], [3.777, 0.0, 2.67], [3.777, 2.518, 2.67], [2.518, 2.518, 3.561], [2.518, 0.0, 3.561], [5.036, 2.518, 3.561], [5.036, 0.0, 3.561], [-0.004, 1.258, 4.449], [2.518, 1.258, 4.451], [2.519, 3.777, 4.453], [-0.005, 3.777, 4.452], [1.257, 3.775, 5.338], [1.256, 1.263, 5.335], [3.776, 1.262, 5.34], [3.776, 3.776, 5.347], [3.771, 0.004, 6.233], [1.259, 2.517, 6.233], [1.259, 0.002, 6.225], [3.772, 2.515, 6.238], [2.512, -0.001, 7.117], [2.514, 2.518, 7.122], [5.036, -0.001, 7.11], [-0.001, 2.523, 7.115], [5.029, 1.26, 8.027], [2.512, 3.778, 8.036], [-0.005, 3.78, 8.029], [2.513, 1.257, 8.031], [3.765, 3.784, 8.872], [3.78, 1.267, 8.871], [1.245, 1.266, 8.87], [1.259, 3.785, 8.873], [3.772, 2.525, 10.353], [1.254, 0.008, 10.352], [3.772, 0.008, 10.352], [1.254, 2.525, 10.352], [5.031, 1.266, 12.227], [2.513, 3.784, 12.227], [2.513, 1.266, 12.273], [5.031, 3.784, 12.273], [3.772, 0.007, 14.129], [1.254, 2.525, 14.129], [1.254, 0.007, 14.129], [3.772, 2.525, 14.129], [2.513, 1.266, 16.004], [5.031, 3.784, 16.004], [2.513, 3.784, 16.004], [5.031, 1.266, 16.004], [3.772, 2.525, 17.88], [1.254, 0.007, 17.88], [1.254, 2.525, 17.88], [3.772, 0.007, 17.88]]}}], "notes_on_the_results": {"notes": ["the search could add or remove atoms at the chemical potentials given, as if from a reservoir, and the interface energy includes what that gained; had the two crystals been their only source, with pure elements left over, the same cells would give 3.80 J/m², or less if those elements reacted in turn"]}, "run_times": ["structure search with the learned potential PET-MAD, 2 runs (108 to 167 atoms): 422 to 682 s each on 16 vCPUs (Intel Xeon).", "r²SCAN relaxation in our DFT code (108 atoms): 415 s on 16 vCPUs (Intel Xeon).", "r²SCAN single point in our DFT code (108 atoms): 250 s on 16 vCPUs (AMD EPYC)."]}